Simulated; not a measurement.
{"formula": "K2Ag4S3", "space_group": "C2/m", "property": "point defect", "of": {"defect": "K on Ag's site", "site": ["Ag", "4i", 0.4868, 0, 0.6223]}, "method": {"name": "r²SCAN supercell at one k-point, searched from several starting structures in PBEsol, corrected for its size, and set against HSE06's band edges", "program": "VASP 6.6.1, with our DFT code for the band edges and the permittivity, and pydefect 0.10.1 for the correction"}, "notes": ["An electron that might trap itself beside it wasn't sought. Only the nearest neighbours are listed, so longer bonds may be left out.", "The remaining notes are on the crystal's structure and ground state.", "r²SCAN puts Cu's and Ag's filled d levels too high, so such a compound's gap is typically 0.6 to 1.1 eV too narrow, and can close."], "caution": "Some of these results are doubtful; see the notes after them.", "structure": {"cell": {"a": 17.573, "b": 4.265, "c": 11.586, "beta": 108.25}, "sites": [["K", "4i", 0.1679, 0, 0.3404], ["K", "4i", 0.3134, 0, 0.1587], ["Ag", "4i", 0.092, 0, 0.0111], ["Ag", "4i", 0.0888, 0, 0.5848], ["Ag", "4i", 0.4777, 0, 0.8677], ["Ag", "4i", 0.4868, 0, 0.6223], ["S", "4i", 0.0332, 0, 0.7753], ["S", "4i", 0.3378, 0, 0.886], ["S", "4i", 0.354, 0, 0.4595]], "relaxed_in": "r²SCAN", "starting_structure": "a measured one from the Crystallography Open Database"}, "values": {"stable_charges": null, "transition_levels": null, "formation_energy_with_fermi_level_at_valence_band_top_eV": null, "formation_energy_with_fermi_level_in_mid_gap_eV": null}, "ground_state": {"method": "r²SCAN", "program": "our DFT code", "energy_above_hull_meV_per_atom": 0, "magnetic_order": "none"}, "notes_on_the_results": {"notes": ["Charges from +2 to −2 were calculated, in a supercell of 54 atoms whose images lie 10.9 Å apart. There, at one mean-value k-point, away from Γ, VASP relaxed 18 defect structures with PBEsol, and then, with r²SCAN, the best at each charge that the defect held. A relaxation stops, often at its first step in the second functional, once it is predicted to gain under 4 meV more in the first or 8 meV in the second, and that gain is counted. One that runs out of steps may have up to 50 meV left. The size correction (after Kumagai and Oba) uses a static permittivity of 8 to 22 by axis, from our DFT code's perturbation theory with r²SCAN. That functional gives this crystal a direct gap of only 0.38 eV, so the permittivity is a rough one, from a coarse k-mesh that avoids the points of high symmetry. Of three sites it is on the one that is lowest at a charge of 0, by 0.01 and 0.42 eV in PBEsol. Its other charges were started only there, and on another site its levels may differ. Of the four sites that Ag has, only three were calculated.", "The band edges are HSE06's, by our DFT code, 0.9 eV apart. Aligned by the mean electrostatic potential, HSE06's valence-band top lies 0.42 eV below r²SCAN's, and its conduction-band bottom 0.09 eV above r²SCAN's, whose gap is 0.37 eV with the supercell's settings. Unless it is said below, a deep level stays put while those edges move, so its depth changes by that edge's shift.", "The defect's levels aren't settled, since at a charge of +2 the whole cell rearranged. Started from the same rearrangement, the perfect supercell gains nothing that matters in PBEsol, so the rearrangement is the defect's own, and reaches too far for this cell.", "The study goes on without counting those runs of the defect, so none of the numbers below is settled. That leaves no calculated state at a charge of +2, though one there may be stable. It may lie far lower, so any formation energy below may be far too high, and any charge beyond those that were calculated is a guess. The states that are counted give no level in the gap.", "At a charge of 0, it has 4 S at 2.92 to 3.11 Å, 2 Ag at 3.13 Å and 2 K at 3.21 Å, where Ag had 3 S at 2.50 to 2.73 Å and 4 Ag at 2.90 to 3.01 Å (of which 2 Ag are now 3.92 Å away), and lies 1.4 Å off the site, and 3 Ag atoms have moved 1.2 to 1.5 Å off their sites.", "Formation energy, not settled: 0.76 eV with the Fermi level in mid-gap (0.76 eV at the valence-band top and 0.76 eV at the conduction-band bottom), under the conditions of growth that favour the defect most, with chemical potentials, counted from the elements at 0 K, of −1.80 eV for K and 0.00 eV for Ag, in equilibrium with solid KAgS (structure by analogy). Under the conditions that favour it least, it costs 0.03 eV more.", "At a charge of +2 at least one starting structure didn't settle, or rearranged the whole cell, and is left out.", "These further numbers aren't settled. A state at a charge of +2 isn't counted, since the whole cell rearranged. If it is counted, then by r²SCAN's own states, at +2, 0 and −2, the uncounted state at a charge of +2 misses being stable by 1.96 eV."], "on_the_method": {"known_error": "This sort of defect wasn't checked systematically, but donors' levels deeper than 0.1 eV were 0.4 eV from measured ones on average, and anion vacancies' 0.6 eV; formation energies were 0.5 eV off for Schottky and Frenkel pairs, nearly all in halides, and a like calculation of neutral oxygen vacancies was 0.8 eV off."}}, "run_times": {"this_property": ["Our DFT code, r²SCAN single point (18 atoms, 36 k-points): 22 s on 4 vCPUs (Intel Xeon).", "Our DFT code, HSE06 single point, 2 runs (18 atoms, 60 k-points): 3.1 to 3.4 min each on 32 vCPUs (Intel Xeon).", "Our DFT code, r²SCAN single point with band energies (18 atoms, 60 k-points, bands at 4 k-points): 51 s on 4 vCPUs (Intel Xeon).", "Our DFT code, r²SCAN DFPT permittivity and Born charges with their ground state (18 atoms, 25 k-points): 9.2 min on 16 vCPUs (Intel Xeon).", "Our DFT code, r²SCAN DFPT Γ-point phonons with their ground state (18 atoms, 25 k-points): 14 min on 16 vCPUs (AMD EPYC).", "pydefect, finite-size charge corrections, 15 runs: 2 to 4 s each on 4 vCPUs, summing to 41 s.", "Its runs, timed or not, include those on the perfect crystal, and any on an element, but not those behind its hull of competing phases."]}}